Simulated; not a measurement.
{"film": "amorphous Ga–Zn oxide (Ga:Zn = 2:1)", "defect": "one added H", "method": "Plane-wave PAW DFT in VASP 6.6.1, with the potentials In_d, Ga_d_GW, Zn, O and H, at 450 eV, in a periodic amorphous cell of about 72 metal atoms, made self-consistent at the one k-point (¼, ¼, ¼). Each run begins with a rough one in PBEsol, which in a charged cell gives a BRMIX warning, as it starts from neutral atoms. Every run is a single point at a structure that r²SCAN relaxed in our DFT code, in a cell that a learned potential had quenched. A defect's structure is a minimum from a search about one site. It needn't be the lowest there, nor its charge the stable one. The cell has one defect for about 100 O, and a uniform background cancels any charge. Its O are matched to the perfect film's by the least movement, which also names any vacant site, and a distance from the defect is from the nearest of that site and its H. r²SCAN and LAK are meta-GGAs, and HSE06 is a screened hybrid. A shift is a core electron's binding energy, as XPS sees it, less its element's mean in the perfect cell. An initial-state shift has no hole, and is that of the depth of r²SCAN's 1s level, for the metals too. A shift with the hole comes from the cost in total energy of taking an electron from one atom's O 1s, In 3d, Ga 2p or Zn 2p shell and out of the cell, while the valence electrons relax, without spin, and the atoms and the other core electrons are held. That cost less the 1s level's depth is set against its mean over eight O, or two atoms of that metal, drawn at random from the perfect cell, and the difference is added to the initial-state shift. A defect's cell is aligned with the perfect one on the levels of the half of the atoms that lie furthest from the defect. The atoms described are any hydroxyl's O, the nearest metal to any H on metal and, where electrons are trapped, the nearby metal or pair of metals whose spheres gain most s electrons in r²SCAN. Beside an H, those must also match the metals that hold the electrons in our DFT code. If that leaves no O or no metal, the most changed one is added, which is that within 4 Å whose 1s level the defect moves most, up or down. In, Ga and Zn count as bonded to O within 2.65, 2.35 and 2.5 Å, and to H within 2.45, 2.2 and 2.25, and H to O within 1.3.", "film's_making": "The film is modelled by 8 cubic, periodic and stoichiometric cells of 168 atoms, with no surface and no hydrogen of their own. A learned potential cooled each from a melt, at 10 K/ps from 1,900 to 700 K, at no pressure. r²SCAN relaxed the cells to zero pressure, though a cube keeps a shear stress of about 1 GPa, and aged them: it put a vacancy (neutral, and +2) or a proton at each O, or a hydride beside each metal atom, relaxed, undid that and relaxed again, and kept any form that was over 0.04 eV lower with no O–O or metal–metal bond. A wider search can still find lower ones. A sputtered or ALD film isn't made so, and its structure may differ.", "known_errors": "An initial-state shift can have the wrong sign beside a defect: in our first 450 or so defects, r²SCAN's hole added 0.4 to 1.0 eV at a hydroxyl, and took 0.3 to 1.0 eV from a metal with trapped electrons, 0.2 ± 0.1 from a hydride's metal and 0.1 ± 0.2 from an O beside a vacancy. Beside a charged defect that was alone, with no free carriers, the shifts would be roughly 0.2 eV higher for each positive charge and lower for each negative one, which can be 100% of them, and that isn't added. The few drawn atoms leave the zero of the shifts with a hole unsure by about 0.04 eV, or 8% of a shift of 0.5 eV. In five defects' cells, a cutoff of 600 eV or four k-points moved r²SCAN's shifts by at most 0.01 eV, or 2% of their mean size. Between gases, such shifts were within about 5% of those of PySCF with all electrons, though each metal had only two or three gases. No larger cell was tried, and no second code has repeated a film.", "lab_check": "Against hydroxyls' measured O 1s shifts in eight crystalline hydroxides and oxyhydroxides, r²SCAN's were 14% (0.16 eV) off on average, mostly too small, which passes our bar of 25%. LAK's and HSE06's were 12% off. In amorphous InGaZnO₄, ZnGa₂O₄ and ZnAl₂O₄, seven separations of O 1s from a metal's line, less the same in that metal's own oxide, were 92% (0.23 eV) off in r²SCAN, which misses that bar, though the sources themselves scatter by 0.1 to 0.3 eV. The shifts of metal–metal bonds in GaSe and InSe had the right sign and were 33% too small, but are too few for a test. No shift at a vacancy or a hydride was checked.", "series": "XPS shifts: added H atoms in amorphous Ga–Zn oxide (Ga:Zn = 2:1)", "cell": {"name": "cell 5, site 152", "atoms_with_no_defect": "Ga48 Zn24 O96", "side_Å": 12.79, "film's_density_g/cm³": 5.08}, "charge": "+1", "hydrogen_is": "a hydroxyl", "atoms_within_4_Å_of_the_defect_or_described_below,_by_their_numbers_in_this_cell,_xyz_in_Å": "H 168: 0.00 0.00 0.00; O 151: -0.38 -0.78 -0.43; O 142: -0.38 1.78 -1.05; Ga 41: -1.26 0.14 -1.88; Zn 63: 1.03 -2.41 -0.08; Zn 49: -2.02 -1.36 0.98; O 159: -0.65 -1.07 2.63; Ga 16: 1.31 2.57 -0.74; O 126: 2.77 -1.21 -0.43; O 95: -1.28 2.17 1.75; O 133: 1.67 2.43 1.07; O 128: -0.90 -3.03 0.81; Zn 56: -1.61 2.91 -0.06; O 121: -3.14 0.18 1.35; Ga 5: 0.96 -0.19 3.32; O 129: 2.54 0.07 2.50; O 90: -0.55 0.80 -3.45; O 107: -3.10 0.59 -1.70; Zn 62: 3.03 0.14 -1.92; Ga 25: 0.32 2.72 2.36; O 98: 2.50 1.90 -1.93; O 120: 1.63 -2.77 1.87; O 144: -2.12 -1.39 -2.74; Ga 47: -0.08 -2.86 2.50; Zn 59: 3.68 -0.73 1.19; O 81: -0.01 -3.17 -2.42; Ga 18: -2.62 1.34 2.70", "atoms": [{"line": "O 1s of atom 151", "is": "a hydroxyl's O", "neighbours_(and_how_many_O_each_metal_has)": "Ga at 1.93 Å (5 O), Zn at 2.18 Å (5 O), Zn at 2.24 Å (5 O); H at 0.971 Å", "from_the_defect_Å": 0.97, "in_the_perfect_film": "Ga at 1.85 Å (5 O), Zn at 1.93 Å (4 O), Zn at 2.02 Å (4 O)", "moved_from_there_Å": 0.43, "initial-state_shift_in_r²SCAN_eV": 1.17, "of_which_the_change_from_the_perfect_film_eV": 1.41, "shift_with_the_hole_eV": {"r²SCAN": 1.64, "LAK": 1.75, "HSE06": 1.68}}, {"line": "Ga 2p of atom 47", "is": "the most changed metal within 4 Å", "neighbours": "O at 1.82, 1.83, 1.88 and 1.89 Å; nearest metal Zn at 2.85 Å", "from_the_defect_Å": 3.8, "in_the_perfect_film": "O at 1.83, 1.83, 1.84 and 1.86 Å; nearest metal Ga at 3.02 Å", "moved_from_there_Å": 0.14, "initial-state_shift_in_r²SCAN_eV": 0.31, "of_which_the_change_from_the_perfect_film_eV": 0.3, "shift_with_the_hole_eV": {"r²SCAN": 0.29, "LAK": 0.31, "HSE06": 0.3}}], "other_atoms_within_4_Å": {"columns": "the atom (and its neighbours), its distance from the defect in Å, its initial-state shift in r²SCAN, and the change in that from the perfect film, in eV", "rows": ["O 142 (Ga2Zn2) 2.10 -0.07 0.00", "Ga 41 (5 O) 2.27 0.11 0.18", "Zn 63 (5 O, was 4 O) 2.62 0.63 0.09", "Zn 49 (5 O, was 4 O) 2.62 0.22 0.19", "O 159 (Ga2Zn2, was Ga2Zn) 2.92 0.32 0.09", "Ga 16 (4 O) 2.98 0.02 0.06", "O 126 (GaZn3) 3.05 0.29 -0.05", "O 95 (Ga2Zn) 3.06 -0.33 -0.06", "O 133 (Ga3) 3.13 0.65 0.06", "O 128 (Ga2Zn2, was Ga2Zn) 3.26 0.29 0.33", "Zn 56 (4 O) 3.32 -0.32 -0.08", "O 121 (Ga2Zn) 3.42 0.12 0.01", "Ga 5 (4 O) 3.46 0.07 0.15", "O 129 (Ga2Zn) 3.57 -0.12 0.11", "O 90 (Ga2Zn) 3.58 -0.21 0.03", "O 107 (Ga3) 3.59 0.12 0.02", "Zn 62 (4 O) 3.59 0.16 -0.02", "Ga 25 (4 O) 3.61 -0.08 -0.07", "O 98 (GaZn2) 3.68 -0.13 -0.01", "O 120 (Ga2Zn) 3.71 0.16 -0.14", "O 144 (Ga3, was Ga4) 3.73 -0.46 -0.10", "Zn 59 (4 O) 3.93 -0.17 0.00", "O 81 (Ga2Zn) 3.99 0.33 0.32", "Ga 18 (4 O) 4.00 -0.40 -0.05"]}, "initial-state_shifts_in_r²SCAN_of_the_cell's_95_O_other_than_a_hydroxyl's": {"mean_change_from_the_perfect_film_of_the_14_within_4_Å_eV": 0.04, "greatest_eV": {"here": 0.87, "at_the_same_sites_in_the_perfect_film": 0.9}, "number_over_+0.8_eV": {"here": 1, "at_the_same_sites_in_the_perfect_film": 1}}, "rough_addition_to_the_shifts_beside_the_defect_if_it_were_alone,_with_no_background_or_free_carriers,_as_a_point_charge_in_the_film's_calculated_static_permittivity_eV": 0.25, "mean_seconds_for_one_hole_on_16_vCPUs,_with_the_last_two_starting_from_r²SCAN's_orbitals": {"the start in PBEsol": 332, "r²SCAN": 388, "LAK": 428, "HSE06": 3073}, "run_times": ["r²SCAN ground state, with core levels and field gradients, in VASP, 2 runs (168 to 169 atoms): 459 to 681 s each on 16 vCPUs (AMD EPYC).", "single points with a core hole in r²SCAN, then LAK, then HSE06, in VASP, 2 runs (169 atoms): 4,119 to 4,329 s each on 16 vCPUs (AMD EPYC).", "LAK ground state, with core levels and field gradients, in VASP (169 atoms): 498 s on 16 vCPUs (Intel Xeon).", "HSE06 ground state, with core levels and field gradients, in VASP (169 atoms): 2,937 s on 16 vCPUs (Intel Xeon)."]}